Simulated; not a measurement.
{"formula": "La2Ag2O2TeSe", "space_group": "P4mm", "property": "point defect", "of": {"defect": "Se vacancy"}, "method": {"name": "r²SCAN supercell at one k-point, searched from several starting structures in PBEsol, corrected for its size, and set against HSE06's band edges", "program": "VASP 6.6.1, with our DFT code for the band edges and the permittivity, and pydefect 0.10.1 for the correction", "known_error": "Seven anion vacancies' levels were 0.6 eV from measured ones on average; formation energies were 0.5 eV off for Schottky and Frenkel pairs, nearly all in halides, and a like calculation of neutral oxygen vacancies was 0.8 eV off."}, "notes": ["Charges from +2 to −2 were calculated, in a supercell of 64 atoms whose images lie 11.8 Å apart. There, at one mean-value k-point, away from Γ, VASP relaxed twelve defect structures with PBEsol, and then, with r²SCAN, the best at each charge that the defect held. A relaxation stops, often at its first step in the second functional, once it is predicted to gain under 4 meV more in the first or 8 meV in the second, and that gain is counted. One that runs out of steps may have up to 50 meV left. The size correction (after Kumagai and Oba) uses a static permittivity of 17 to 23 by axis.", "O₂ is taken as no richer than at 1000 K and 1 bar, and all else is at 0 K.", "The remaining notes are on the crystal's structure and ground state.", "r²SCAN puts Cu's and Ag's filled d levels too high, so such a compound's gap is typically 0.6 to 1.1 eV too narrow, and can close.", "With spin–orbit coupling a gap in r²SCAN is usually too narrow, so it needn't be nearer the real one than the gap without."], "caution": "Some of these results are doubtful; see the notes after them.", "values": {"host_band_gap_eV": 2.05, "stable_charges": [2, 1, 0, -1], "transition_levels": [{"charges": "+2/+1", "above_valence_band_eV": 0.27, "below_conduction_band_eV": 1.78}, {"charges": "+1/0", "above_valence_band_eV": 0.34, "below_conduction_band_eV": 1.71}, {"charges": "0/-1", "above_valence_band_eV": 1.95, "below_conduction_band_eV": 0.1}], "formation_energy_with_fermi_level_at_valence_band_top_eV": {"+2": 1.13, "+1": 1.4, "0": 1.73, "-1": 3.68, "-2": 5.77}, "formation_energy_with_fermi_level_in_mid_gap_eV": 1.73, "growth_for_these_energies": {"favours_the_defect": "most", "chemical_potentials_from_elements_at_0_K_eV": {"Se": -0.79}, "in_equilibrium_with": ["elemental Ag", "solid LaAgOSe from OQMD", "solid La₂O₂Se from the Materials Project"]}, "opposite_growth": {"chemical_potentials_from_elements_at_0_K_eV": {"Se": -0.44}, "in_equilibrium_with": ["elemental Te", "solid LaAgOSe from OQMD", "solid LaAgOTe from OQMD"], "adds_to_formation_energy_eV": 0.36}, "unpaired_electrons": {"+2": 0, "+1": 1, "0": 0, "-1": 1}, "capture_of_a_carrier": {"charge_before": 1, "captures": "electron", "zero_phonon_line_eV": 1.71, "relaxation_energy_eV": 0.4, "mean_phonon_energy_meV": 15, "huang_rhys_factor": 27.4, "classical_barrier_to_nonradiative_capture_eV": 1.08, "emission_peak_if_radiative_eV": 1.31, "emission_width_at_300_K_eV": 0.34}}, "structure": {"cell": {"a": 4.183, "c": 9.701}, "sites": [["Ag", "2c", 0.5, 0, 0], ["La", "1a", 0, 0, 0.3555], ["La", "1b", 0.5, 0.5, 0.5995], ["O", "2c", 0.5, 0, 0.4788], ["Te", "1a", 0, 0, 0.7943], ["Se", "1b", 0.5, 0.5, 0.1888]], "relaxed_in": "r²SCAN", "starting_structure": "a calculated one from the Open Quantum Materials Database"}, "ground_state": {"method": "r²SCAN", "program": "our DFT code", "energy_above_hull_meV_per_atom": 3, "magnetic_order": "none"}, "notes_on_the_results": {"notes": ["Aligned by the mean electrostatic potential, HSE06's valence-band top lies 0.32 eV below r²SCAN's, and its conduction-band bottom 0.10 eV above r²SCAN's, whose gap is 1.62 eV with the supercell's settings. These values leave out spin–orbit coupling, which narrows the ground state's gap by 0.19 eV. Unless it is said below, a deep level stays put while those edges move, so its depth changes by that edge's shift.", "At a charge of +2, its 4 nearest Ag (at first 2.78 Å away) move about 0.2 Å outwards, and its 4 nearest La (at first 3.37 Å away) move about 0.1 Å outwards. At a charge of +1, with one unpaired electron, its 4 nearest Ag (at first 2.78 Å away) move about 0.1 Å inwards, and its 4 nearest La (at first 3.37 Å away) move about 0.05 Å outwards. At a charge of 0, its 4 nearest Ag (at first 2.78 Å away) move about 0.3 Å inwards, and its 4 nearest La (at first 3.37 Å away) move about 0.05 Å outwards. At a charge of −1, with one unpaired electron and 56% of the atoms' spin on four Ag and two Se, one Ag atom nearby moves 1.1 Å towards the site, and then has 3 Ag at 2.73 to 2.81 Å, 1 Se at 2.80 Å and 2 La at 3.42 Å, while one other Ag atom moves 1.1 Å towards the site.", "These energies put the crystal 3 meV per atom above its competing phases of other formulas, which is within the functional's error, so it is taken as level with them, which narrows the chemical potentials' range or fixes them.", "At a charge of +1 the defect can capture an electron from the conduction-band bottom, which frees 1.71 eV. The atoms then move, by 4.6 amu^½ Å in mass-weighted distance, and give 0.40 eV to phonons, so the emission peaks at 1.31 eV. Of that relaxation, 0.15 eV is the correction for the cell's size, mostly for the ions' polarisation beyond it. The motion and its forces are only those within the cell. By the forces that set off that motion, the phonons' mean energy is 15 meV, and so the Huang–Rhys factor is 27. That makes the band 0.18 eV wide at half its height in the cold, and 0.34 eV at 300 K. The two states' parabolas cross 1.1 eV up, which is the classical barrier to capture without light. Any error in HSE06's gap passes into these energies. Stiff modes rule the phonons' mean energy, so the Huang–Rhys factor is a lower bound. In our tests in GaN, this method's emission peaks were 0.15 to 0.9 eV too low.", "That near the valence-band top, and at so high a charge, (+2/+1) may not lie in the gap at all, given the error of the correction for the cell's size.", "At a charge of −2, where it isn't stable, the last carriers may be the band's own, which only so small a cell holds near the defect. The level (+2/+1) lies inside r²SCAN's own valence band, and would leave the gap if it moved with that edge to HSE06's. The level (0/−1) lies inside r²SCAN's own conduction band, and would leave the gap if it moved with that edge to HSE06's. The level (0/−1) lies so near the conduction-band bottom that the charge −1 may not be stable. The charge +1 is stable by only 0.03 eV, which is within this method's error, so it may not be stable at all. Only the nearest neighbours are listed, so longer bonds may be left out."]}, "run_times": {"this_property": ["Our DFT code, r²SCAN single point (8 atoms, 64 k-points): 11 s on 4 vCPUs (AMD EPYC).", "Our DFT code, HSE06 single point with band energies (8 atoms, 64 k-points, bands at 1 k-point): 46 s on 16 vCPUs (AMD EPYC).", "Our DFT code, r²SCAN single point with band energies (8 atoms, 147 k-points, bands at 4 k-points): 12 s on 4 vCPUs (AMD EPYC).", "Our DFT code, r²SCAN DFPT Γ-point phonons, permittivity and Born charges with their ground state (8 atoms, 100 k-points, further k-points of its own for the field's response): 39 s on 16 vCPUs (AMD EPYC).", "pydefect, finite-size charge corrections, 14 runs: 2 to 4 s each on 4 vCPUs, summing to 39 s.", "Its runs, timed or not, include those on the perfect crystal, and any on an element, but not those behind its hull of competing phases."]}}